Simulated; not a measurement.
{"material": "amorphous Hf₀.₇Al₀.₃O₁.₈₅ on monolayer MoS₂", "family": "amorphous insulators on monolayer channels", "design": {"channel": "MoS2", "host": "Hf", "guest": "Al", "share": 0.3, "nitrogen": 0}, "what": "one periodic stack of amorphous Hf₀.₇Al₀.₃O₁.₈₅ and monolayer MoS₂, with two interfaces", "formula": "Al12Hf28Mo12H8O78S24", "method": "A stack is periodic, with one perfect trigonal prismatic sheet of 12 formula units between the two faces of a film of the insulator. The film was melted and quenched alone by the learned potential PET-MAD, with every mass set to 25 u, and four hydrogens on each face, which extra anions balance (two H₂O in an oxide). Restraints kept it within 21 Å, the anions apart, and each hydrogen on an anion near its face. That potential, with D3's dispersion, laid the sheet on the film and set the stack's height. Then r²SCAN+rVV10 relaxed its atoms for up to about eight steps at Γ, and r²SCAN at one other k-point lined up the sheet and the film's middle by the potentials at their atoms. The insulator's edges are medians over 6 cells of the glass alone, which PET-MAD quenched and r²SCAN relaxed. They are from PBE0 with 1/ε∞ of exact exchange, in one snapshot of PET-MAD's zero-point and 300 K vibrations. The sheet is cut from the 2H crystal, as r²SCAN+rVV10 relaxes that. Its edges are the free sheet's in HSE06, each moved as spin–orbit coupling moves r²SCAN's. The code is our DFT code, but for the crystal, the spin–orbit shifts and the glass's ε∞, which are VASP's.", "check_against_measurements": {"summary": "This method failed its check, against 20 barriers for holes by photoemission on MoS₂ and WS₂ of one or more layers. A change of insulator was 1.31 eV off (root mean square), where 0.5 was allowed and predicting no change gives 1.28. The values were 1.0 eV off, and the worst, one each of TiO₂ and ZnO, 2.5 eV. Three changes of channel on silica were 0.95 eV off, against 0.57. Six conduction edges by internal photoemission were from 0.4 eV too low to 1.4 eV too high. These figures are from before hydrogen was tethered to the anions in the melt. The channel's gap, which the barrier for electrons subtracts, is unchecked, as are the density, the permittivity and the bonds.", "properties": {}}, "caveats": ["The barriers rest on the dipoles of the film's faces, which the potential and the assumed amount of hydrogen set, and the standard errors leave that out. The potential feels no long-range field, and nothing keeps a film unpolarised. So a stack's barriers are for the film's middle, between faces whose own can differ by 2 eV. An insulator that is grown on a sheet may meet it quite differently, and its screening of the sheet's gap isn't included.", "A stack has a gap if r²SCAN gives it over 0.3 eV at its one k-point. The others are averaged in, and the mean is unsound if they are the majority.", "By our own rule, a cell is partly crystallised if its cations' strongest Bragg peak is over half a perfect crystal's. Glassy ones have 0.15 to 0.4 of it, and some lie between.", "The hybrid's gaps of these glasses can miss those of real films by about 2 eV either way. Silica's is 9.9 eV against a measured 8.9 (Afanas'ev and Stesmans, 2000).", "The quick quench leaves defects in some films, such as molecules of water, or silicon with under four anions."], "against_photoemission": "This very pair wasn't compared. In the check's Hf₀.₆₄Al₀.₃₆O₁.₈₂ on multilayer MoS₂, the barrier for holes is 0.34 eV below one group's measured value. This design may miss by another amount.", "this_stack": {"electron_barrier_ev": 2.465, "hole_barrier_ev": 1.824, "r2scan_gap_at_one_k_point_ev": 2.078}, "mean_of_all_stacks": {"electron_barrier_ev": 2.3, "hole_barrier_ev": 1.988, "percent_with_a_gap": 100.0}, "partly_crystallised": false, "strongest_bragg_peak_of_the_cations": 0.327, "closest_pair_across_without_hydrogen": {"atoms": "S–O", "angstrom": 2.88}, "hydrogens_on_no_anion": 0, "oxygens_with_two_or_more_hydrogens": 0, "quench_ps": 13.8, "structure_from_learned_potential": {"lattice_angstrom": [[11.0, 0.0, 0.0], [-5.5, 9.526, 0.0], [0.0, 0.0, 23.076]], "sites_fractional": [["Mo", 0.157, 0.6797, 0.0668], ["S", 0.8225, 0.344, 0.0012], ["S", 0.8242, 0.3465, 0.136], ["Mo", 0.3241, 0.0118, 0.0676], ["S", 0.9883, 0.6769, 0.9998], ["S", 0.9911, 0.6795, 0.1343], ["Mo", 0.1578, 0.1783, 0.0678], ["S", 0.8236, 0.8462, 0.0004], ["S", 0.8269, 0.844, 0.1349], ["Mo", 0.3255, 0.5122, 0.0672], ["S", 0.9902, 0.1788, 0.0015], ["S", 0.9922, 0.1795, 0.136], ["Mo", 0.4902, 0.8446, 0.0688], ["S", 0.1554, 0.5105, 0.0001], ["S", 0.1583, 0.5136, 0.1343], ["Mo", 0.4911, 0.3446, 0.0678], ["S", 0.1582, 0.012, 0.9994], ["S", 0.157, 0.011, 0.1345], ["Mo", 0.6588, 0.6786, 0.0681], ["S", 0.3246, 0.3447, 0.0004], ["S", 0.3245, 0.3461, 0.135], ["Mo", 0.8254, 0.0118, 0.069], ["S", 0.4933, 0.6798, 0.0012], ["S", 0.4911, 0.6779, 0.1355], ["Mo", 0.6568, 0.1803, 0.0691], ["S", 0.3262, 0.8464, 0.0002], ["S", 0.3223, 0.8449, 0.1351], ["Mo", 0.8236, 0.5112, 0.0679], ["S", 0.491, 0.1779, 0.0007], ["S", 0.4888, 0.1782, 0.1355], ["Mo", 0.9909, 0.8449, 0.0667], ["S", 0.6575, 0.5117, 0.0004], ["S", 0.658, 0.5117, 0.1354], ["Mo", 0.9891, 0.3443, 0.0683], ["S", 0.6584, 0.0144, 0.0037], ["S", 0.6566, 0.0126, 0.1357], ["O", 0.5101, 0.8543, 0.3068], ["O", 0.3547, 0.6192, 0.8828], ["O", 0.6539, 0.863, 0.7824], ["Al", 0.9798, 0.2228, 0.8529], ["Hf", 0.5028, 0.1697, 0.8164], ["Hf", 0.5942, 0.8709, 0.6274], ["Hf", 0.5375, 0.7875, 0.4936], ["O", 0.6372, 0.7097, 0.3384], ["O", 0.2061, 0.1041, 0.3931], ["Hf", 0.1384, 0.5229, 0.8709], ["O", 0.6637, 0.3236, 0.5499], ["O", 0.4527, 0.7925, 0.4118], ["O", 0.1414, 0.8411, 0.7673], ["Hf", 0.257, 0.8318, 0.4231], ["O", 0.5577, 0.2935, 0.6612], ["Hf", 0.3013, 0.8821, 0.7061], ["O", 0.2677, 0.3307, 0.767], ["O", 0.5081, 0.9518, 0.6859], ["O", 0.4228, 0.078, 0.5872], ["O", 0.0704, 0.7466, 0.3804], ["Al", 0.6107, 0.7211, 0.731], ["O", 0.9983, 0.9292, 0.5759], ["Hf", 0.8103, 0.8844, 0.8382], ["Hf", 0.9112, 0.6991, 0.7608], ["O", 0.124, 0.3893, 0.6843], ["O", 0.4517, 0.4051, 0.5179], ["O", 0.946, 0.1098, 0.619], ["Al", 0.4618, 0.6975, 0.3487], ["O", 0.3973, 0.0895, 0.7337], ["O", 0.9431, 0.9824, 0.4724], ["Hf", 0.0262, 0.6648, 0.6361], ["O", 0.9468, 0.5541, 0.7138], ["O", 0.7406, 0.8585, 0.6762], ["Hf", 0.6075, 0.0193, 0.3782], ["O", 0.435, 0.7721, 0.5717], ["O", 0.6968, 0.6289, 0.7558], ["Hf", 0.9761, 0.3104, 0.6168], ["O", 0.3681, 0.3423, 0.6359], ["O", 0.4189, 0.9644, 0.8432], ["Hf", 0.3662, 0.2544, 0.7102], ["Al", 0.6597, 0.3148, 0.3833], ["Hf", 0.6308, 0.5773, 0.3999], ["O", 0.1588, 0.3304, 0.8719], ["O", 0.7318, 0.8988, 0.2449], ["Al", 0.1022, 0.2527, 0.732], ["Hf", 0.2256, 0.949, 0.5546], ["Hf", 0.473, 0.792, 0.8287], ["O", 0.3619, 0.8849, 0.5023], ["O", 0.6347, 0.8888, 0.8862], ["O", 0.9875, 0.8283, 0.8586], ["O", 0.9181, 0.8979, 0.7615], ["O", 0.5048, 0.3391, 0.7771], ["Al", 0.9253, 0.6058, 0.4163], ["O", 0.3335, 0.582, 0.5043], ["Hf", 0.4639, 0.2807, 0.5797], ["Hf", 0.8954, 0.3855, 0.7682], ["O", 0.18, 0.8976, 0.643], ["Al", 0.8269, 0.4771, 0.5435], ["O", 0.9602, 0.2184, 0.7761], ["O", 0.8556, 0.714, 0.44], ["O", 0.2104, 0.3212, 0.4656], ["O", 0.3352, 0.7654, 0.7653], ["O", 0.442, 0.15, 0.4819], ["Hf", 0.8321, 0.7893, 0.5205], ["Hf", 0.2181, 0.4908, 0.4196], ["O", 0.1405, 0.7273, 0.5614], ["O", 0.6996, 0.847, 0.5558], ["O", 0.6271, 0.184, 0.3352], ["O", 0.2097, 0.6798, 0.6693], ["Hf", 0.0371, 0.1287, 0.5381], ["O", 0.162, 0.714, 0.8787], ["O", 0.4783, 0.6822, 0.6751], ["O", 0.236, 0.1475, 0.5395], ["Al", 0.7788, 0.8835, 0.3157], ["O", 0.6248, 0.3229, 0.8764], ["O", 0.6641, 0.0839, 0.6006], ["Hf", 0.6308, 0.5079, 0.8335], ["Al", 0.8936, 0.3182, 0.46], ["O", 0.9323, 0.3561, 0.8628], ["O", 0.8394, 0.2788, 0.6846], ["O", 0.1785, 0.6368, 0.456], ["Al", 0.295, 0.3019, 0.8434], ["Hf", 0.2881, 0.5815, 0.7222], ["O", 0.9438, 0.4704, 0.5945], ["O", 0.6321, 0.6799, 0.4723], ["O", 0.768, 0.005, 0.3606], ["O", 0.1347, 0.1235, 0.7005], ["O", 0.8424, 0.6365, 0.5639], ["O", 0.8996, 0.4861, 0.4746], ["O", 0.678, 0.2151, 0.77], ["O", 0.7732, 0.4991, 0.3745], ["Hf", 0.3455, 0.2408, 0.4462], ["Hf", 0.628, 0.1653, 0.6799], ["Hf", 0.2029, 0.8983, 0.8469], ["O", 0.1459, 0.897, 0.472], ["Al", 0.3023, 0.419, 0.5314], ["Al", 0.2675, 0.6995, 0.53], ["O", 0.9218, 0.7512, 0.6745], ["O", 0.7225, 0.6919, 0.8718], ["O", 0.8305, 0.5184, 0.8108], ["Hf", 0.0274, 0.9244, 0.4035], ["O", 0.4456, 0.4415, 0.8729], ["O", 0.4214, 0.5347, 0.391], ["O", 0.5224, 0.3561, 0.3987], ["O", 0.7105, 0.2329, 0.4405], ["O", 0.385, 0.9749, 0.3663], ["O", 0.9165, 0.0589, 0.88], ["O", 0.1532, 0.343, 0.5734], ["O", 0.0189, 0.3697, 0.4061], ["O", 0.9143, 0.2382, 0.5233], ["O", 0.451, 0.6203, 0.7794], ["O", 0.2687, 0.5949, 0.3362], ["Hf", 0.5863, 0.1145, 0.5208], ["O", 0.1223, 0.5095, 0.7861], ["O", 0.9337, 0.889, 0.3306], ["Hf", 0.953, 0.9483, 0.671], ["O", 0.6332, 0.9913, 0.4721], ["O", 0.2946, 0.1308, 0.8457], ["H", 0.3881, 0.0378, 0.3368], ["H", 0.2151, 0.6216, 0.3118], ["H", 0.7835, 0.9903, 0.2278], ["H", 0.5734, 0.875, 0.2735], ["H", 0.3956, 0.5531, 0.8817], ["H", 0.9431, 0.7601, 0.8893], ["H", 0.6527, 0.9401, 0.9221], ["H", 0.718, 0.3384, 0.8849]]}, "structure_after_r2scan": {"lattice_angstrom": [[11.0, 0.0, 0.0], [-5.5, 9.526, 0.0], [0.0, 0.0, 23.076]], "sites_fractional": [["Mo", 0.1564, 0.6964, 0.0664], ["S", 0.8214, 0.3621, 0.0006], ["S", 0.8233, 0.3636, 0.1362], ["Mo", 0.3235, 0.0294, 0.0678], ["S", 0.9879, 0.6946, 0.9993], ["S", 0.9911, 0.6971, 0.1346], ["Mo", 0.1566, 0.1964, 0.0677], ["S", 0.8229, 0.863, 0.9995], ["S", 0.826, 0.8618, 0.1343], ["Mo", 0.3236, 0.5293, 0.067], ["S", 0.9896, 0.1963, 0.0006], ["S", 0.9901, 0.196, 0.1359], ["Mo", 0.4898, 0.862, 0.068], ["S", 0.1539, 0.5269, 0.999], ["S", 0.1568, 0.5303, 0.1344], ["Mo", 0.4893, 0.3626, 0.0679], ["S", 0.1582, 0.0306, 0.9992], ["S", 0.156, 0.0287, 0.135], ["Mo", 0.6571, 0.6961, 0.0677], ["S", 0.3232, 0.3619, 0.9999], ["S", 0.3228, 0.3633, 0.1354], ["Mo", 0.8241, 0.0293, 0.068], ["S", 0.4914, 0.6962, 0.0004], ["S", 0.4899, 0.6951, 0.1355], ["Mo", 0.656, 0.1972, 0.0688], ["S", 0.3247, 0.864, 0.9996], ["S", 0.3221, 0.8614, 0.1351], ["Mo", 0.8227, 0.5293, 0.068], ["S", 0.4897, 0.1961, 0.0005], ["S", 0.4884, 0.196, 0.1361], ["Mo", 0.9905, 0.8629, 0.0665], ["S", 0.6559, 0.5286, 0.0], ["S", 0.6564, 0.5295, 0.1357], ["Mo", 0.9884, 0.3618, 0.068], ["S", 0.6572, 0.0322, 0.0019], ["S", 0.6564, 0.0292, 0.1358], ["O", 0.5069, 0.8432, 0.3098], ["O", 0.3478, 0.6155, 0.8822], ["O", 0.6553, 0.8607, 0.7831], ["Al", 0.9775, 0.2224, 0.8504], ["Hf", 0.4973, 0.1682, 0.8129], ["Hf", 0.5961, 0.8658, 0.6293], ["Hf", 0.5383, 0.7798, 0.4962], ["O", 0.6364, 0.6993, 0.3413], ["O", 0.2085, 0.0979, 0.3931], ["Hf", 0.1323, 0.522, 0.8686], ["O", 0.6742, 0.3213, 0.5499], ["O", 0.4536, 0.7814, 0.4141], ["O", 0.1375, 0.8352, 0.7667], ["Hf", 0.2602, 0.8172, 0.4248], ["O", 0.5584, 0.3024, 0.6604], ["Hf", 0.3003, 0.8779, 0.7065], ["O", 0.2688, 0.3428, 0.7614], ["O", 0.5075, 0.9465, 0.6865], ["O", 0.4383, 0.0777, 0.5937], ["O", 0.0753, 0.737, 0.3815], ["Al", 0.6101, 0.7179, 0.732], ["O", 0.9923, 0.923, 0.5772], ["Hf", 0.8131, 0.8841, 0.8383], ["Hf", 0.9066, 0.6909, 0.7573], ["O", 0.1146, 0.3866, 0.6819], ["O", 0.4557, 0.3974, 0.5155], ["O", 0.9421, 0.1017, 0.6203], ["Al", 0.461, 0.686, 0.3514], ["O", 0.3972, 0.0921, 0.7284], ["O", 0.9474, 0.9747, 0.4722], ["Hf", 0.0288, 0.6634, 0.6344], ["O", 0.9457, 0.5495, 0.7108], ["O", 0.7413, 0.8531, 0.6779], ["Hf", 0.612, 0.0128, 0.3791], ["O", 0.4369, 0.7665, 0.5743], ["O", 0.6946, 0.623, 0.7533], ["Hf", 0.9631, 0.298, 0.6148], ["O", 0.3662, 0.3458, 0.6275], ["O", 0.4165, 0.9651, 0.8405], ["Hf", 0.3661, 0.2596, 0.705], ["Al", 0.6609, 0.3061, 0.3808], ["Hf", 0.6297, 0.5657, 0.4022], ["O", 0.1571, 0.3288, 0.8676], ["O", 0.729, 0.8881, 0.2471], ["Al", 0.0999, 0.2526, 0.7286], ["Hf", 0.2436, 0.9483, 0.5535], ["Hf", 0.4733, 0.7894, 0.829], ["O", 0.3677, 0.8752, 0.5034], ["O", 0.6291, 0.8777, 0.8901], ["O", 0.9972, 0.8488, 0.8676], ["O", 0.9199, 0.8924, 0.7627], ["O", 0.4966, 0.3386, 0.7747], ["Al", 0.9248, 0.5982, 0.4144], ["O", 0.3359, 0.5679, 0.5101], ["Hf", 0.4737, 0.278, 0.5774], ["Hf", 0.8911, 0.3804, 0.764], ["O", 0.1848, 0.8955, 0.6413], ["Al", 0.8357, 0.4761, 0.5421], ["O", 0.9579, 0.2149, 0.7733], ["O", 0.8579, 0.7056, 0.4405], ["O", 0.2115, 0.3062, 0.4702], ["O", 0.3355, 0.7612, 0.7655], ["O", 0.4413, 0.1414, 0.4913], ["Hf", 0.8334, 0.784, 0.5208], ["Hf", 0.2214, 0.4763, 0.4249], ["O", 0.1466, 0.7257, 0.561], ["O", 0.7003, 0.8413, 0.5571], ["O", 0.6332, 0.1754, 0.3332], ["O", 0.2112, 0.6776, 0.6698], ["Hf", 0.0378, 0.1193, 0.5394], ["O", 0.1576, 0.7131, 0.8774], ["O", 0.4779, 0.6767, 0.6764], ["O", 0.2363, 0.1375, 0.5425], ["Al", 0.7794, 0.8714, 0.3173], ["O", 0.6231, 0.3198, 0.8732], ["O", 0.6712, 0.0788, 0.6014], ["Hf", 0.6278, 0.5045, 0.8316], ["Al", 0.893, 0.3099, 0.4588], ["O", 0.9285, 0.3534, 0.8606], ["O", 0.8287, 0.2742, 0.6818], ["O", 0.1826, 0.6241, 0.4599], ["Al", 0.2956, 0.3048, 0.8386], ["Hf", 0.2865, 0.5759, 0.7228], ["O", 0.9526, 0.4707, 0.5926], ["O", 0.6349, 0.6749, 0.4731], ["O", 0.7704, 0.9951, 0.3615], ["O", 0.1379, 0.1247, 0.6993], ["O", 0.8467, 0.6321, 0.5634], ["O", 0.9005, 0.4785, 0.4722], ["O", 0.671, 0.2128, 0.7666], ["O", 0.7729, 0.4909, 0.3729], ["Hf", 0.3461, 0.2293, 0.4485], ["Hf", 0.6161, 0.16, 0.6772], ["Hf", 0.1988, 0.8978, 0.8459], ["O", 0.1561, 0.8941, 0.4716], ["Al", 0.3054, 0.4049, 0.5397], ["Al", 0.2692, 0.6872, 0.5329], ["O", 0.9236, 0.7494, 0.6727], ["O", 0.728, 0.6894, 0.8689], ["O", 0.8278, 0.5122, 0.8075], ["Hf", 0.0326, 0.9176, 0.4042], ["O", 0.4444, 0.438, 0.872], ["O", 0.422, 0.5213, 0.394], ["O", 0.5232, 0.3416, 0.4008], ["O", 0.7098, 0.224, 0.4389], ["O", 0.393, 0.977, 0.3742], ["O", 0.9049, 0.0604, 0.88], ["O", 0.1413, 0.3295, 0.5724], ["O", 0.0234, 0.3574, 0.408], ["O", 0.8988, 0.2264, 0.5234], ["O", 0.4534, 0.6192, 0.7814], ["O", 0.2684, 0.5826, 0.341], ["Hf", 0.6014, 0.1122, 0.5225], ["O", 0.1186, 0.5089, 0.7841], ["O", 0.9344, 0.8767, 0.3318], ["Hf", 0.9532, 0.9453, 0.6709], ["O", 0.6363, 0.9834, 0.4727], ["O", 0.2906, 0.1312, 0.8407], ["H", 0.3877, 0.0372, 0.3453], ["H", 0.2103, 0.602, 0.316], ["H", 0.7773, 0.9811, 0.2311], ["H", 0.5686, 0.863, 0.276], ["H", 0.388, 0.5498, 0.8821], ["H", 0.9493, 0.774, 0.8956], ["H", 0.6645, 0.9603, 0.914], ["H", 0.7185, 0.3372, 0.8778]]}, "definitions": "The barrier for holes is the channel's valence edge less the insulator's, and that for electrons is the insulator's conduction edge less the channel's. By our own rule, the glass's valence edge passes over one filled level for every 20 anions, which in oxides usually puts it 0.2 to 0.7 eV under the highest, and with nitrogen can put it further. Its conduction edge passes over up to as many empty levels that are spread over fewer than ten atoms.", "run_times": ["r²SCAN and HSE06 on the channel in our DFT code, 2 runs (3 to 12 atoms): 8 to 30 s each on 16 vCPUs (AMD EPYC, Intel Xeon).", "melt, quench and vibrations of the glass with PET-MAD, 6 runs (114 atoms): 2,317 to 2,909 s each on 4 vCPUs (AMD EPYC).", "r²SCAN relaxation of the glass in our DFT code, 6 runs (114 atoms): 196 to 564 s each on 16 vCPUs (AMD EPYC, Intel Xeon).", "levels of the glass in our DFT code, once with HSE06 and twice with dielectric-dependent PBE0, 6 runs (114 atoms): 466 to 752 s each on 16 vCPUs (AMD EPYC).", "melt and quench of the film with PET-MAD, 16 runs (126 atoms): 945 to 2,497 s each on 4 vCPUs (AMD EPYC, Intel Xeon).", "relaxation of the sheet on the film with PET-MAD and D3, 16 runs (162 atoms): 515 to 1,182 s each on 4 vCPUs (AMD EPYC).", "r²SCAN+rVV10 relaxation of the stack in our DFT code, 16 runs (162 atoms): 81 to 171 s each on 16 vCPUs (AMD EPYC, Intel Xeon)."]}